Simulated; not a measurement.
{"material": "amorphous Be₀.₆Zr₀.₄O₁.₄ on GaN", "family": "amorphous insulators on GaN and silicon carbide", "design": {"channel": "GaN", "host": "Be", "guest": "Zr", "share": 0.4, "nitrogen": 0}, "what": "one periodic stack of amorphous Be₀.₆Zr₀.₄O₁.₄ and GaN(0001), with two interfaces", "formula": "Be32Ga120Zr21H18N120O83", "method": "Quenched from the melt with the learned potential PET-MAD, and partly relaxed in r²SCAN with the channel's inner planes held. The barriers use this stack's line-up, HSE06 edges for the channel, and dielectric-dependent PBE0 edges for the vibrating glass. The channel is two mirrored halves, whose backs are capped with hydrogen and face each other across a gap.", "check_against_measurements": {"summary": "Barriers for holes were compared with 18 photoemission values from three groups, mostly of simple oxides on GaN. A change of insulator within one group's values was 0.63 eV off, against 1.03 eV for predicting no change, but among the metal oxides alone it was hardly better than predicting no change. Barriers for electrons failed the same check (1.6 eV off, no better than no change), and oxynitrides, the interface's own dipole and the other properties are unchecked.", "properties": {"barrier for holes": {"bar": "missed, with an error in a change of 0.63 eV, where 0.5 was allowed and predicting no change gives 1.03", "least_change_taken_as_resolved": "0.65 eV"}}, "failed": {"barrier for electrons": "an error in a change of 1.63 eV, against a bar of 0.50 and 1.60 for predicting no change"}}, "known_limit": "Against 12 measured cases on GaN and SiC, ten of this method's conduction edges were within about 0.8 eV, as often high as low. MgO's was about 3 eV too low, and that of an oxide of Al and Ti 1.5 eV too high. So a change in the barrier for electrons between insulators was no better than predicting none.", "caveats": ["By our own rule, a cell is partly crystallised if its cations' strongest Bragg peak is over half a perfect crystal's. Glassy ones have 0.15 to 0.4 of it, and some lie between.", "The hybrid's gaps of these glasses can miss those of real films by about 2 eV either way. Silica's is 9.9 eV against a measured 8.9 (Afanas'ev and Stesmans, 2000), and MgO's barriers on GaN are 2.3 eV for holes and 0.1 for electrons, against a measured 1.2 and 2.8 (Supardan and colleagues, 2019)."], "quench_ps": 13.8, "partly_crystallised": false, "strongest_bragg_peak_of_the_cations": 0.167, "barriers_ev": {"electrons": 1.75, "holes": 1.543}, "r2scan_gap_at_one_k_point_ev": 1.965, "largest_force_left_ev_angstrom": 0.103, "structure_from_learned_potential": {"lattice_angstrom": [[9.567, 5.524, 0.0], [-9.567, 5.524, 0.0], [0.0, 0.0, 44.664]], "sites_fractional": [["Ga", 0.0026, 0.5034, 0.6252], ["Ga", 0.1751, 0.834, 0.629], ["Ga", 0.0013, 0.0059, 0.6301], ["Ga", 0.169, 0.3329, 0.6273], ["Ga", 0.3346, 0.6636, 0.6266], ["Ga", 0.33, 0.16, 0.6264], ["Ga", 0.499, 0.5005, 0.6272], ["Ga", 0.6738, 0.831, 0.6284], ["Ga", 0.5087, 0.9983, 0.6265], ["Ga", 0.657, 0.3214, 0.6302], ["Ga", 0.8349, 0.6597, 0.6282], ["Ga", 0.8315, 0.1666, 0.6264], ["N", 0.1708, 0.6693, 0.6126], ["N", 0.34, 0.9982, 0.6132], ["N", 0.166, 0.1656, 0.6134], ["N", 0.3328, 0.4977, 0.6126], ["N", 0.505, 0.8283, 0.6135], ["N", 0.4967, 0.3316, 0.6146], ["N", 0.6699, 0.6627, 0.6132], ["N", 0.835, 0.0016, 0.6137], ["N", 0.6674, 0.1658, 0.6121], ["N", 0.8275, 0.4896, 0.6137], ["N", 0.0039, 0.8348, 0.6168], ["N", 0.0021, 0.3331, 0.6138], ["Ga", 0.1677, 0.6678, 0.5694], ["Ga", 0.3343, 0.9995, 0.5698], ["Ga", 0.1661, 0.1663, 0.5699], ["Ga", 0.3334, 0.4997, 0.5695], ["Ga", 0.5011, 0.8326, 0.5699], ["Ga", 0.5003, 0.3334, 0.5704], ["Ga", 0.6671, 0.6663, 0.57], ["Ga", 0.8335, 1.0, 0.5701], ["Ga", 0.6667, 0.1672, 0.5693], ["Ga", 0.8314, 0.4979, 0.5701], ["Ga", 0.0007, 0.8339, 0.5713], ["Ga", 0.0004, 0.3331, 0.5698], ["N", 0.0, 0.5, 0.5557], ["N", 0.1667, 0.8333, 0.5557], ["N", 0.0, 0.0, 0.5557], ["N", 0.1667, 0.3333, 0.5557], ["N", 0.3333, 0.6667, 0.5557], ["N", 0.3333, 0.1667, 0.5557], ["N", 0.5, 0.5, 0.5557], ["N", 0.6667, 0.8333, 0.5557], ["N", 0.5, 0.0, 0.5557], ["N", 0.6667, 0.3333, 0.5557], ["N", 0.8333, 0.6667, 0.5557], ["N", 0.8333, 0.1667, 0.5557], ["Ga", 0.0, 0.5, 0.5119], ["Ga", 0.1667, 0.8333, 0.5119], ["Ga", 0.0, 0.0, 0.5119], ["Ga", 0.1667, 0.3333, 0.5119], ["Ga", 0.3333, 0.6667, 0.5119], ["Ga", 0.3333, 0.1667, 0.5119], ["Ga", 0.5, 0.5, 0.5119], ["Ga", 0.6667, 0.8333, 0.5119], ["Ga", 0.5, 0.0, 0.5119], ["Ga", 0.6667, 0.3333, 0.5119], ["Ga", 0.8333, 0.6667, 0.5119], ["Ga", 0.8333, 0.1667, 0.5119], ["N", 0.1667, 0.6667, 0.4976], ["N", 0.3333, 1.0, 0.4976], ["N", 0.1667, 0.1667, 0.4976], ["N", 0.3333, 0.5, 0.4976], ["N", 0.5, 0.8333, 0.4976], ["N", 0.5, 0.3333, 0.4976], ["N", 0.6667, 0.6667, 0.4976], ["N", 0.8333, 1.0, 0.4976], ["N", 0.6667, 0.1667, 0.4976], ["N", 0.8333, 0.5, 0.4976], ["N", 0.0, 0.8333, 0.4976], ["N", 1.0, 0.3333, 0.4976], ["Ga", 0.1667, 0.6667, 0.4537], ["Ga", 0.3333, 1.0, 0.4537], ["Ga", 0.1667, 0.1667, 0.4537], ["Ga", 0.3333, 0.5, 0.4537], ["Ga", 0.5, 0.8333, 0.4537], ["Ga", 0.5, 0.3333, 0.4537], ["Ga", 0.6667, 0.6667, 0.4537], ["Ga", 0.8333, 1.0, 0.4537], ["Ga", 0.6667, 0.1667, 0.4537], ["Ga", 0.8333, 0.5, 0.4537], ["Ga", 0.0, 0.8333, 0.4537], ["Ga", 1.0, 0.3333, 0.4537], ["N", 0.0, 0.5, 0.4394], ["N", 0.1667, 0.8333, 0.4394], ["N", 0.0, 0.0, 0.4394], ["N", 0.1667, 0.3333, 0.4394], ["N", 0.3333, 0.6667, 0.4394], ["N", 0.3333, 0.1667, 0.4394], ["N", 0.5, 0.5, 0.4394], ["N", 0.6667, 0.8333, 0.4394], ["N", 0.5, 0.0, 0.4394], ["N", 0.6667, 0.3333, 0.4394], ["N", 0.8333, 0.6667, 0.4394], ["N", 0.8333, 0.1667, 0.4394], ["Ga", 0.0, 0.5, 0.3956], ["Ga", 0.1667, 0.8333, 0.3956], ["Ga", 0.0, 0.0, 0.3956], ["Ga", 0.1667, 0.3333, 0.3956], ["Ga", 0.3333, 0.6667, 0.3956], ["Ga", 0.3333, 0.1667, 0.3956], ["Ga", 0.5, 0.5, 0.3956], ["Ga", 0.6667, 0.8333, 0.3956], ["Ga", 0.5, 0.0, 0.3956], ["Ga", 0.6667, 0.3333, 0.3956], ["Ga", 0.8333, 0.6667, 0.3956], ["Ga", 0.8333, 0.1667, 0.3956], ["N", 0.1667, 0.6667, 0.3813], ["N", 0.3333, 1.0, 0.3813], ["N", 0.1667, 0.1667, 0.3813], ["N", 0.3333, 0.5, 0.3813], ["N", 0.5, 0.8333, 0.3813], ["N", 0.5, 0.3333, 0.3813], ["N", 0.6667, 0.6667, 0.3813], ["N", 0.8333, 1.0, 0.3813], ["N", 0.6667, 0.1667, 0.3813], ["N", 0.8333, 0.5, 0.3813], ["N", 0.0, 0.8333, 0.3813], ["N", 1.0, 0.3333, 0.3813], ["H", 0.3333, 1.0, 0.3584], ["H", 0.1667, 0.1667, 0.3584], ["H", 0.3333, 0.5, 0.3584], ["H", 0.5, 0.8333, 0.3584], ["H", 0.6667, 0.6667, 0.3584], ["H", 0.6667, 0.1667, 0.3584], ["H", 0.8333, 0.5, 0.3584], ["H", 0.0, 0.8333, 0.3584], ["H", 1.0, 0.3333, 0.3584], ["Ga", 0.9989, 0.5022, 0.0054], ["Ga", 0.1623, 0.8327, 0.0003], ["Ga", 0.9975, 0.0003, 0.9968], ["Ga", 0.1746, 0.3348, 0.9988], ["Ga", 0.3257, 0.6637, 0.9997], ["Ga", 0.335, 0.1711, 0.9995], ["Ga", 0.5005, 0.512, 0.9992], ["Ga", 0.6674, 0.8366, 0.9992], ["Ga", 0.501, 0.0004, 0.9988], ["Ga", 0.6669, 0.3378, 0.002], ["Ga", 0.8299, 0.6665, 1.0], ["Ga", 0.8356, 0.1687, 0.0006], ["N", 0.1668, 0.6714, 0.0158], ["N", 0.3346, 0.0025, 0.0132], ["N", 0.1659, 0.1647, 0.0132], ["N", 0.3322, 0.5025, 0.0153], ["N", 0.4967, 0.8318, 0.0125], ["N", 0.4993, 0.3407, 0.0132], ["N", 0.6668, 0.6721, 0.0152], ["N", 0.8323, 0.0017, 0.0143], ["N", 0.6653, 0.1671, 0.0141], ["N", 0.8311, 0.5024, 0.0163], ["N", 0.9973, 0.8346, 0.0136], ["N", 0.0056, 0.3336, 0.0143], ["Ga", 0.1681, 0.6684, 0.0589], ["Ga", 0.3338, 0.0005, 0.0575], ["Ga", 0.1659, 0.1659, 0.0573], ["Ga", 0.3332, 0.5001, 0.0581], ["Ga", 0.4999, 0.8329, 0.0572], ["Ga", 0.4994, 0.3348, 0.0576], ["Ga", 0.6665, 0.6674, 0.0581], ["Ga", 0.8335, 0.9996, 0.0577], ["Ga", 0.6664, 0.1661, 0.058], ["Ga", 0.8325, 0.501, 0.0592], ["Ga", 0.9994, 0.8338, 0.0574], ["Ga", 0.0014, 0.3322, 0.0582], ["N", 0.0, 0.5, 0.0725], ["N", 0.1667, 0.8333, 0.0725], ["N", 0.0, 0.0, 0.0725], ["N", 0.1667, 0.3333, 0.0725], ["N", 0.3333, 0.6667, 0.0725], ["N", 0.3333, 0.1667, 0.0725], ["N", 0.5, 0.5, 0.0725], ["N", 0.6667, 0.8333, 0.0725], ["N", 0.5, 0.0, 0.0725], ["N", 0.6667, 0.3333, 0.0725], ["N", 0.8333, 0.6667, 0.0725], ["N", 0.8333, 0.1667, 0.0725], ["Ga", 0.0, 0.5, 0.1163], ["Ga", 0.1667, 0.8333, 0.1163], ["Ga", 0.0, 0.0, 0.1163], ["Ga", 0.1667, 0.3333, 0.1163], ["Ga", 0.3333, 0.6667, 0.1163], ["Ga", 0.3333, 0.1667, 0.1163], ["Ga", 0.5, 0.5, 0.1163], ["Ga", 0.6667, 0.8333, 0.1163], ["Ga", 0.5, 0.0, 0.1163], ["Ga", 0.6667, 0.3333, 0.1163], ["Ga", 0.8333, 0.6667, 0.1163], ["Ga", 0.8333, 0.1667, 0.1163], ["N", 0.1667, 0.6667, 0.1306], ["N", 0.3333, 1.0, 0.1306], ["N", 0.1667, 0.1667, 0.1306], ["N", 0.3333, 0.5, 0.1306], ["N", 0.5, 0.8333, 0.1306], ["N", 0.5, 0.3333, 0.1306], ["N", 0.6667, 0.6667, 0.1306], ["N", 0.8333, 1.0, 0.1306], ["N", 0.6667, 0.1667, 0.1306], ["N", 0.8333, 0.5, 0.1306], ["N", 0.0, 0.8333, 0.1306], ["N", 1.0, 0.3333, 0.1306], ["Ga", 0.1667, 0.6667, 0.1744], ["Ga", 0.3333, 1.0, 0.1744], ["Ga", 0.1667, 0.1667, 0.1744], ["Ga", 0.3333, 0.5, 0.1744], ["Ga", 0.5, 0.8333, 0.1744], ["Ga", 0.5, 0.3333, 0.1744], ["Ga", 0.6667, 0.6667, 0.1744], ["Ga", 0.8333, 1.0, 0.1744], ["Ga", 0.6667, 0.1667, 0.1744], ["Ga", 0.8333, 0.5, 0.1744], ["Ga", 0.0, 0.8333, 0.1744], ["Ga", 1.0, 0.3333, 0.1744], ["N", 0.0, 0.5, 0.1888], ["N", 0.1667, 0.8333, 0.1888], ["N", 0.0, 0.0, 0.1888], ["N", 0.1667, 0.3333, 0.1888], ["N", 0.3333, 0.6667, 0.1888], ["N", 0.3333, 0.1667, 0.1888], ["N", 0.5, 0.5, 0.1888], ["N", 0.6667, 0.8333, 0.1888], ["N", 0.5, 0.0, 0.1888], ["N", 0.6667, 0.3333, 0.1888], ["N", 0.8333, 0.6667, 0.1888], ["N", 0.8333, 0.1667, 0.1888], ["Ga", 0.0, 0.5, 0.2326], ["Ga", 0.1667, 0.8333, 0.2326], ["Ga", 0.0, 0.0, 0.2326], ["Ga", 0.1667, 0.3333, 0.2326], ["Ga", 0.3333, 0.6667, 0.2326], ["Ga", 0.3333, 0.1667, 0.2326], ["Ga", 0.5, 0.5, 0.2326], ["Ga", 0.6667, 0.8333, 0.2326], ["Ga", 0.5, 0.0, 0.2326], ["Ga", 0.6667, 0.3333, 0.2326], ["Ga", 0.8333, 0.6667, 0.2326], ["Ga", 0.8333, 0.1667, 0.2326], ["N", 0.1667, 0.6667, 0.2469], ["N", 0.3333, 1.0, 0.2469], ["N", 0.1667, 0.1667, 0.2469], ["N", 0.3333, 0.5, 0.2469], ["N", 0.5, 0.8333, 0.2469], ["N", 0.5, 0.3333, 0.2469], ["N", 0.6667, 0.6667, 0.2469], ["N", 0.8333, 1.0, 0.2469], ["N", 0.6667, 0.1667, 0.2469], ["N", 0.8333, 0.5, 0.2469], ["N", 0.0, 0.8333, 0.2469], ["N", 1.0, 0.3333, 0.2469], ["H", 0.3333, 1.0, 0.2698], ["H", 0.1667, 0.1667, 0.2698], ["H", 0.3333, 0.5, 0.2698], ["H", 0.5, 0.8333, 0.2698], ["H", 0.6667, 0.6667, 0.2698], ["H", 0.6667, 0.1667, 0.2698], ["H", 0.8333, 0.5, 0.2698], ["H", 0.0, 0.8333, 0.2698], ["H", 1.0, 0.3333, 0.2698], ["O", 0.4146, 0.7849, 0.7312], ["O", 0.7029, 0.9513, 0.7535], ["Be", 0.5485, 0.3874, 0.8826], ["Be", 0.0104, 0.6568, 0.7434], ["Zr", 0.9986, 0.5548, 0.8807], ["Zr", 0.7476, 0.3763, 0.7459], ["Zr", 0.4216, 0.6111, 0.7498], ["O", 0.8182, 0.1981, 0.6674], ["Be", 0.9598, 0.3336, 0.846], ["O", 0.7056, 0.8833, 0.8412], ["Zr", 0.961, 0.0818, 0.8803], ["Zr", 0.8479, 0.3437, 0.9385], ["O", 0.5214, 0.3639, 0.9174], ["O", 0.2807, 0.9532, 0.8484], ["O", 0.5887, 0.2383, 0.6678], ["O", 0.4876, 0.9073, 0.8265], ["O", 0.5073, 0.4239, 0.8157], ["O", 0.1358, 0.9783, 0.7116], ["O", 0.8503, 0.3875, 0.855], ["Zr", 0.4288, 0.0267, 0.803], ["Be", 0.6157, 0.1726, 0.8819], ["O", 0.1064, 0.0654, 0.8508], ["Be", 0.4436, 0.1902, 0.6856], ["O", 0.0078, 0.7735, 0.7614], ["Be", 0.4203, 0.6166, 0.8895], ["O", 0.2144, 0.2322, 0.7467], ["O", 0.8688, 0.4254, 0.7082], ["Zr", 0.7894, 0.9257, 0.799], ["O", 0.2756, 0.6162, 0.9592], ["O", 0.0297, 0.4054, 0.813], ["O", 0.6518, 0.2112, 0.9152], ["O", 0.4901, 0.988, 0.9561], ["Zr", 0.6724, 0.6284, 0.6926], ["Zr", 0.6789, 0.7109, 0.8732], ["O", 0.6858, 0.8489, 0.9566], ["O", 0.6737, 0.5234, 0.8629], ["O", 0.2698, 0.095, 0.9022], ["O", 0.9146, 0.1796, 0.8524], ["O", 0.7304, 0.4776, 0.7866], ["O", 0.9795, 0.0087, 0.9567], ["O", 0.3206, 0.1418, 0.8074], ["O", 0.5549, 0.9829, 0.6667], ["O", 0.3823, 0.9092, 0.9028], ["O", 0.4018, 0.2859, 0.7049], ["Be", 0.8383, 0.967, 0.9443], ["Be", 0.3451, 0.5275, 0.9478], ["O", 0.8581, 0.8406, 0.7152], ["O", 0.1788, 0.3535, 0.6693], ["Be", 0.004, 0.8325, 0.7234], ["O", 0.3052, 0.4866, 0.715], ["O", 0.3523, 0.1698, 0.9572], ["Be", 0.6556, 0.6831, 0.9481], ["O", 0.9515, 0.1122, 0.7893], ["Zr", 0.3913, 0.8411, 0.6905], ["Be", 0.3338, 0.5087, 0.6805], ["Zr", 0.592, 0.9503, 0.918], ["O", 0.7982, 0.2349, 0.7653], ["Be", 0.5254, 0.8777, 0.7583], ["Zr", 0.0414, 0.8533, 0.8485], ["O", 0.4884, 0.7559, 0.7832], ["Be", 0.5052, 0.3623, 0.7317], ["O", 0.5192, 0.0174, 0.7625], ["Be", 0.6059, 0.9445, 0.849], ["O", 0.5339, 0.2506, 0.7484], ["O", 0.8349, 0.1833, 0.9593], ["O", 0.8233, 0.6115, 0.6685], ["O", 0.06, 0.4637, 0.9164], ["Be", 0.5079, 0.1065, 0.7335], ["Be", 0.1893, 0.4688, 0.8322], ["Zr", 0.3118, 0.1542, 0.8568], ["Be", 0.1547, 0.4111, 0.8974], ["O", 0.471, 0.598, 0.8582], ["O", 0.8568, 0.5275, 0.9118], ["Be", 0.9004, 0.7756, 0.7813], ["O", 0.9982, 0.6531, 0.8333], ["O", 0.9971, 0.5278, 0.7614], ["Be", 0.4128, 0.4508, 0.8435], ["Be", 0.6938, 0.0918, 0.7482], ["O", 0.5353, 0.7679, 0.8984], ["Be", 0.8679, 0.9171, 0.6849], ["O", 0.2909, 0.1155, 0.6667], ["O", 0.2744, 0.8183, 0.7906], ["O", 0.6887, 0.35, 0.9609], ["O", 0.1135, 0.4508, 0.8646], ["O", 0.398, 0.0339, 0.7062], ["Zr", 0.1068, 0.6335, 0.7997], ["Be", 0.9334, 0.5777, 0.6879], ["Zr", 0.69, 0.3863, 0.8309], ["O", 0.2435, 0.3578, 0.9591], ["Zr", 0.3127, 0.3058, 0.7886], ["O", 0.0249, 0.5274, 0.666], ["O", 0.39, 0.3491, 0.8722], ["Be", 0.126, 0.5492, 0.9471], ["O", 0.2239, 0.4424, 0.7691], ["O", 0.5474, 0.2493, 0.8653], ["O", 0.7327, 0.821, 0.6668], ["O", 0.6259, 0.0418, 0.8753], ["O", 0.2622, 0.3763, 0.8252], ["O", 0.4893, 0.5261, 0.6684], ["Zr", 0.3135, 0.9834, 0.937], ["Be", 0.5894, 0.2935, 0.9338], ["Zr", 0.3074, 0.2864, 0.9231], ["O", 0.4795, 0.4549, 0.7614], ["O", 0.1198, 0.7641, 0.8833], ["O", 0.9914, 0.5043, 0.9647], ["O", 0.5965, 0.6998, 0.7253], ["O", 0.1666, 0.8347, 0.9587], ["O", 0.7829, 0.6529, 0.9606], ["Be", 0.5929, 0.4819, 0.7863], ["O", 0.9235, 0.8481, 0.8124], ["Be", 0.2467, 0.9755, 0.6896], ["O", 0.7647, 0.772, 0.771], ["Zr", 0.9948, 0.2962, 0.7747], ["Zr", 0.9812, 0.3507, 0.6887], ["Be", 0.2783, 0.8708, 0.8772], ["Zr", 0.1882, 0.1738, 0.7018], ["Be", 0.3905, 0.7636, 0.8089], ["O", 0.2643, 0.6244, 0.8211], ["O", 0.9977, 0.0454, 0.671], ["O", 0.2284, 0.8474, 0.6693], ["O", 0.8989, 0.8499, 0.8751], ["Be", 0.7917, 0.6085, 0.9285], ["O", 0.0091, 0.6968, 0.7112], ["O", 0.607, 0.2023, 0.812], ["O", 0.6632, 0.4827, 0.7215], ["Be", 0.6571, 0.1464, 0.6821], ["O", 0.3189, 0.4991, 0.9106], ["O", 0.6619, 0.1481, 0.7179], ["O", 0.1188, 0.2485, 0.9006], ["Be", 0.7381, 0.8258, 0.7399], ["O", 0.3446, 0.6579, 0.6684], ["O", 0.6954, 0.6623, 0.9142], ["O", 0.5001, 0.572, 0.9598], ["O", 0.0387, 0.2909, 0.7265], ["Be", 0.2001, 0.3705, 0.7371], ["O", 0.8035, 0.0053, 0.912]]}, "structure_after_r2scan": {"lattice_angstrom": [[9.567, 5.524, 0.0], [-9.567, 5.524, 0.0], [0.0, 0.0, 44.664]], "sites_fractional": [["Ga", 0.0003, 0.5043, 0.6261], ["Ga", 0.1731, 0.8314, 0.6295], ["Ga", 0.9977, 0.0026, 0.6296], ["Ga", 0.1667, 0.331, 0.6276], ["Ga", 0.3318, 0.6613, 0.6267], ["Ga", 0.3282, 0.1572, 0.626], ["Ga", 0.4974, 0.4994, 0.6281], ["Ga", 0.6689, 0.8289, 0.6289], ["Ga", 0.5062, 0.9962, 0.6267], ["Ga", 0.6536, 0.3181, 0.6306], ["Ga", 0.831, 0.6575, 0.6293], ["Ga", 0.8289, 0.1644, 0.6268], ["N", 0.1684, 0.667, 0.6127], ["N", 0.3376, 0.9953, 0.6131], ["N", 0.1639, 0.1638, 0.6135], ["N", 0.3313, 0.4957, 0.6129], ["N", 0.5016, 0.8262, 0.6135], ["N", 0.4949, 0.3302, 0.6149], ["N", 0.6677, 0.6618, 0.6138], ["N", 0.8313, 0.9989, 0.6138], ["N", 0.6652, 0.164, 0.6122], ["N", 0.8246, 0.4886, 0.6145], ["N", 0.0012, 0.8317, 0.617], ["N", 0.9999, 0.333, 0.6145], ["Ga", 0.1674, 0.6675, 0.5695], ["Ga", 0.334, 0.9988, 0.5697], ["Ga", 0.1659, 0.1663, 0.5699], ["Ga", 0.3333, 0.4995, 0.5696], ["Ga", 0.5008, 0.8325, 0.57], ["Ga", 0.5002, 0.3336, 0.5706], ["Ga", 0.667, 0.6662, 0.5703], ["Ga", 0.8328, 0.9996, 0.5702], ["Ga", 0.6664, 0.1669, 0.5694], ["Ga", 0.831, 0.4979, 0.5705], ["Ga", 0.0003, 0.8332, 0.5714], ["Ga", 0.0001, 0.3333, 0.5702], ["N", 0.0, 0.5, 0.5557], ["N", 0.1667, 0.8333, 0.5557], ["N", 0.0, 0.0, 0.5557], ["N", 0.1667, 0.3333, 0.5557], ["N", 0.3333, 0.6667, 0.5557], ["N", 0.3333, 0.1667, 0.5557], ["N", 0.5, 0.5, 0.5557], ["N", 0.6667, 0.8333, 0.5557], ["N", 0.5, 0.0, 0.5557], ["N", 0.6667, 0.3333, 0.5557], ["N", 0.8333, 0.6667, 0.5557], ["N", 0.8333, 0.1667, 0.5557], ["Ga", 0.0, 0.5, 0.5119], ["Ga", 0.1667, 0.8333, 0.5119], ["Ga", 0.0, 0.0, 0.5119], ["Ga", 0.1667, 0.3333, 0.5119], ["Ga", 0.3333, 0.6667, 0.5119], ["Ga", 0.3333, 0.1667, 0.5119], ["Ga", 0.5, 0.5, 0.5119], ["Ga", 0.6667, 0.8333, 0.5119], ["Ga", 0.5, 0.0, 0.5119], ["Ga", 0.6667, 0.3333, 0.5119], ["Ga", 0.8333, 0.6667, 0.5119], ["Ga", 0.8333, 0.1667, 0.5119], ["N", 0.1667, 0.6667, 0.4976], ["N", 0.3333, 1.0, 0.4976], ["N", 0.1667, 0.1667, 0.4976], ["N", 0.3333, 0.5, 0.4976], ["N", 0.5, 0.8333, 0.4976], ["N", 0.5, 0.3333, 0.4976], ["N", 0.6667, 0.6667, 0.4976], ["N", 0.8333, 1.0, 0.4976], ["N", 0.6667, 0.1667, 0.4976], ["N", 0.8333, 0.5, 0.4976], ["N", 0.0, 0.8333, 0.4976], ["N", 1.0, 0.3333, 0.4976], ["Ga", 0.1667, 0.6667, 0.4537], ["Ga", 0.3333, 1.0, 0.4537], ["Ga", 0.1667, 0.1667, 0.4537], ["Ga", 0.3333, 0.5, 0.4537], ["Ga", 0.5, 0.8333, 0.4537], ["Ga", 0.5, 0.3333, 0.4537], ["Ga", 0.6667, 0.6667, 0.4537], ["Ga", 0.8333, 1.0, 0.4537], ["Ga", 0.6667, 0.1667, 0.4537], ["Ga", 0.8333, 0.5, 0.4537], ["Ga", 0.0, 0.8333, 0.4537], ["Ga", 1.0, 0.3333, 0.4537], ["N", 0.0, 0.5, 0.4394], ["N", 0.1667, 0.8333, 0.4394], ["N", 0.0, 0.0, 0.4394], ["N", 0.1667, 0.3333, 0.4394], ["N", 0.3333, 0.6667, 0.4394], ["N", 0.3333, 0.1667, 0.4394], ["N", 0.5, 0.5, 0.4394], ["N", 0.6667, 0.8333, 0.4394], ["N", 0.5, 0.0, 0.4394], ["N", 0.6667, 0.3333, 0.4394], ["N", 0.8333, 0.6667, 0.4394], ["N", 0.8333, 0.1667, 0.4394], ["Ga", 0.0, 0.5, 0.3956], ["Ga", 0.1667, 0.8333, 0.3956], ["Ga", 0.0, 0.0, 0.3956], ["Ga", 0.1667, 0.3333, 0.3956], ["Ga", 0.3333, 0.6667, 0.3956], ["Ga", 0.3333, 0.1667, 0.3956], ["Ga", 0.5, 0.5, 0.3956], ["Ga", 0.6667, 0.8333, 0.3956], ["Ga", 0.5, 0.0, 0.3956], ["Ga", 0.6667, 0.3333, 0.3956], ["Ga", 0.8333, 0.6667, 0.3956], ["Ga", 0.8333, 0.1667, 0.3956], ["N", 0.1667, 0.6667, 0.3813], ["N", 0.3333, 1.0, 0.3813], ["N", 0.1667, 0.1667, 0.3813], ["N", 0.3333, 0.5, 0.3813], ["N", 0.5, 0.8333, 0.3813], ["N", 0.5, 0.3333, 0.3813], ["N", 0.6667, 0.6667, 0.3813], ["N", 0.8333, 1.0, 0.3813], ["N", 0.6667, 0.1667, 0.3813], ["N", 0.8333, 0.5, 0.3813], ["N", 0.0, 0.8333, 0.3813], ["N", 1.0, 0.3333, 0.3813], ["H", 0.3333, 1.0, 0.3584], ["H", 0.1667, 0.1667, 0.3584], ["H", 0.3333, 0.5, 0.3584], ["H", 0.5, 0.8333, 0.3584], ["H", 0.6667, 0.6667, 0.3584], ["H", 0.6667, 0.1667, 0.3584], ["H", 0.8333, 0.5, 0.3584], ["H", 0.0, 0.8333, 0.3584], ["H", 1.0, 0.3333, 0.3584], ["Ga", 0.0009, 0.504, 0.0058], ["Ga", 0.1645, 0.8346, 0.0002], ["Ga", 0.9989, 0.0019, 0.9971], ["Ga", 0.1774, 0.3365, 0.9984], ["Ga", 0.3274, 0.665, 0.9999], ["Ga", 0.3365, 0.1721, 0.9995], ["Ga", 0.5021, 0.5143, 0.9989], ["Ga", 0.6691, 0.8388, 0.9991], ["Ga", 0.5026, 0.002, 0.9987], ["Ga", 0.6687, 0.3395, 0.0022], ["Ga", 0.8312, 0.668, 1.0], ["Ga", 0.8378, 0.1714, 0.0013], ["N", 0.1688, 0.6733, 0.016], ["N", 0.3365, 0.004, 0.0134], ["N", 0.1677, 0.1665, 0.0133], ["N", 0.334, 0.5039, 0.0153], ["N", 0.4985, 0.8335, 0.0126], ["N", 0.501, 0.3426, 0.0131], ["N", 0.6685, 0.6743, 0.0151], ["N", 0.8338, 0.0035, 0.0144], ["N", 0.6668, 0.1688, 0.0143], ["N", 0.8327, 0.5044, 0.0164], ["N", 0.999, 0.8359, 0.0135], ["N", 0.0084, 0.336, 0.0146], ["Ga", 0.1684, 0.6688, 0.0589], ["Ga", 0.334, 0.0006, 0.0575], ["Ga", 0.1661, 0.1663, 0.0572], ["Ga", 0.3333, 0.5002, 0.0581], ["Ga", 0.5001, 0.8331, 0.0572], ["Ga", 0.4995, 0.3351, 0.0575], ["Ga", 0.6667, 0.6677, 0.058], ["Ga", 0.8335, 0.9997, 0.0577], ["Ga", 0.6663, 0.1662, 0.058], ["Ga", 0.8326, 0.5013, 0.0592], ["Ga", 0.9995, 0.8339, 0.0573], ["Ga", 0.002, 0.3326, 0.0582], ["N", 0.0, 0.5, 0.0725], ["N", 0.1667, 0.8333, 0.0725], ["N", 0.0, 0.0, 0.0725], ["N", 0.1667, 0.3333, 0.0725], ["N", 0.3333, 0.6667, 0.0725], ["N", 0.3333, 0.1667, 0.0725], ["N", 0.5, 0.5, 0.0725], ["N", 0.6667, 0.8333, 0.0725], ["N", 0.5, 0.0, 0.0725], ["N", 0.6667, 0.3333, 0.0725], ["N", 0.8333, 0.6667, 0.0725], ["N", 0.8333, 0.1667, 0.0725], ["Ga", 0.0, 0.5, 0.1163], ["Ga", 0.1667, 0.8333, 0.1163], ["Ga", 0.0, 0.0, 0.1163], ["Ga", 0.1667, 0.3333, 0.1163], ["Ga", 0.3333, 0.6667, 0.1163], ["Ga", 0.3333, 0.1667, 0.1163], ["Ga", 0.5, 0.5, 0.1163], ["Ga", 0.6667, 0.8333, 0.1163], ["Ga", 0.5, 0.0, 0.1163], ["Ga", 0.6667, 0.3333, 0.1163], ["Ga", 0.8333, 0.6667, 0.1163], ["Ga", 0.8333, 0.1667, 0.1163], ["N", 0.1667, 0.6667, 0.1306], ["N", 0.3333, 1.0, 0.1306], ["N", 0.1667, 0.1667, 0.1306], ["N", 0.3333, 0.5, 0.1306], ["N", 0.5, 0.8333, 0.1306], ["N", 0.5, 0.3333, 0.1306], ["N", 0.6667, 0.6667, 0.1306], ["N", 0.8333, 1.0, 0.1306], ["N", 0.6667, 0.1667, 0.1306], ["N", 0.8333, 0.5, 0.1306], ["N", 0.0, 0.8333, 0.1306], ["N", 1.0, 0.3333, 0.1306], ["Ga", 0.1667, 0.6667, 0.1744], ["Ga", 0.3333, 1.0, 0.1744], ["Ga", 0.1667, 0.1667, 0.1744], ["Ga", 0.3333, 0.5, 0.1744], ["Ga", 0.5, 0.8333, 0.1744], ["Ga", 0.5, 0.3333, 0.1744], ["Ga", 0.6667, 0.6667, 0.1744], ["Ga", 0.8333, 1.0, 0.1744], ["Ga", 0.6667, 0.1667, 0.1744], ["Ga", 0.8333, 0.5, 0.1744], ["Ga", 0.0, 0.8333, 0.1744], ["Ga", 1.0, 0.3333, 0.1744], ["N", 0.0, 0.5, 0.1888], ["N", 0.1667, 0.8333, 0.1888], ["N", 0.0, 0.0, 0.1888], ["N", 0.1667, 0.3333, 0.1888], ["N", 0.3333, 0.6667, 0.1888], ["N", 0.3333, 0.1667, 0.1888], ["N", 0.5, 0.5, 0.1888], ["N", 0.6667, 0.8333, 0.1888], ["N", 0.5, 0.0, 0.1888], ["N", 0.6667, 0.3333, 0.1888], ["N", 0.8333, 0.6667, 0.1888], ["N", 0.8333, 0.1667, 0.1888], ["Ga", 0.0, 0.5, 0.2326], ["Ga", 0.1667, 0.8333, 0.2326], ["Ga", 0.0, 0.0, 0.2326], ["Ga", 0.1667, 0.3333, 0.2326], ["Ga", 0.3333, 0.6667, 0.2326], ["Ga", 0.3333, 0.1667, 0.2326], ["Ga", 0.5, 0.5, 0.2326], ["Ga", 0.6667, 0.8333, 0.2326], ["Ga", 0.5, 0.0, 0.2326], ["Ga", 0.6667, 0.3333, 0.2326], ["Ga", 0.8333, 0.6667, 0.2326], ["Ga", 0.8333, 0.1667, 0.2326], ["N", 0.1667, 0.6667, 0.2469], ["N", 0.3333, 1.0, 0.2469], ["N", 0.1667, 0.1667, 0.2469], ["N", 0.3333, 0.5, 0.2469], ["N", 0.5, 0.8333, 0.2469], ["N", 0.5, 0.3333, 0.2469], ["N", 0.6667, 0.6667, 0.2469], ["N", 0.8333, 1.0, 0.2469], ["N", 0.6667, 0.1667, 0.2469], ["N", 0.8333, 0.5, 0.2469], ["N", 0.0, 0.8333, 0.2469], ["N", 1.0, 0.3333, 0.2469], ["H", 0.3333, 1.0, 0.2698], ["H", 0.1667, 0.1667, 0.2698], ["H", 0.3333, 0.5, 0.2698], ["H", 0.5, 0.8333, 0.2698], ["H", 0.6667, 0.6667, 0.2698], ["H", 0.6667, 0.1667, 0.2698], ["H", 0.8333, 0.5, 0.2698], ["H", 0.0, 0.8333, 0.2698], ["H", 1.0, 0.3333, 0.2698], ["O", 0.4257, 0.7786, 0.7298], ["O", 0.7055, 0.9527, 0.7562], ["Be", 0.5514, 0.3957, 0.8847], ["Be", 0.993, 0.6486, 0.7478], ["Zr", 0.0018, 0.5611, 0.8808], ["Zr", 0.7274, 0.363, 0.7458], ["Zr", 0.4165, 0.5948, 0.7525], ["O", 0.8124, 0.1938, 0.6677], ["Be", 0.9581, 0.3333, 0.8464], ["O", 0.7148, 0.8938, 0.8387], ["Zr", 0.9679, 0.0915, 0.8797], ["Zr", 0.8545, 0.3474, 0.9386], ["O", 0.5285, 0.3723, 0.9193], ["O", 0.2924, 0.965, 0.8488], ["O", 0.5855, 0.2353, 0.6684], ["O", 0.4869, 0.9077, 0.8257], ["O", 0.4869, 0.3854, 0.8218], ["O", 0.1293, 0.9706, 0.7094], ["O", 0.8472, 0.3821, 0.8572], ["Zr", 0.4179, 0.0192, 0.8014], ["Be", 0.626, 0.1796, 0.8823], ["O", 0.1294, 0.0846, 0.8543], ["Be", 0.44, 0.1858, 0.6855], ["O", 0.0118, 0.7417, 0.7744], ["Be", 0.4252, 0.6227, 0.889], ["O", 0.1906, 0.2244, 0.7418], ["O", 0.8538, 0.4224, 0.708], ["Zr", 0.8346, 0.969, 0.8014], ["O", 0.2768, 0.6177, 0.9596], ["O", 0.0235, 0.4169, 0.8139], ["O", 0.658, 0.2125, 0.916], ["O", 0.4945, 0.9912, 0.9561], ["Zr", 0.6629, 0.6251, 0.6955], ["Zr", 0.6831, 0.7187, 0.8727], ["O", 0.6906, 0.8559, 0.9563], ["O", 0.6772, 0.5292, 0.8634], ["O", 0.2823, 0.1006, 0.902], ["O", 0.9176, 0.1756, 0.8478], ["O", 0.7009, 0.4503, 0.7875], ["O", 0.9828, 0.0114, 0.9572], ["O", 0.2962, 0.1266, 0.8039], ["O", 0.5513, 0.9804, 0.6669], ["O", 0.3944, 0.9154, 0.9026], ["O", 0.3937, 0.2755, 0.7052], ["Be", 0.8437, 0.9733, 0.9441], ["Be", 0.3472, 0.5302, 0.9475], ["O", 0.8526, 0.8453, 0.7142], ["O", 0.1752, 0.3476, 0.6698], ["Be", 0.9912, 0.8355, 0.7154], ["O", 0.3042, 0.487, 0.7154], ["O", 0.3539, 0.1685, 0.9575], ["Be", 0.6586, 0.6891, 0.948], ["O", 0.0103, 0.1595, 0.7889], ["Zr", 0.3907, 0.8354, 0.6908], ["Be", 0.3299, 0.506, 0.6809], ["Zr", 0.598, 0.9575, 0.9177], ["O", 0.7812, 0.2247, 0.7685], ["Be", 0.5224, 0.8667, 0.7589], ["Zr", 0.0606, 0.8726, 0.8525], ["O", 0.4686, 0.741, 0.7832], ["Be", 0.4832, 0.3439, 0.7341], ["O", 0.5134, 0.0061, 0.7619], ["Be", 0.6099, 0.9519, 0.8473], ["O", 0.5175, 0.2322, 0.7492], ["O", 0.8432, 0.1912, 0.9601], ["O", 0.8163, 0.6155, 0.6703], ["O", 0.0648, 0.4716, 0.9169], ["Be", 0.5001, 0.0943, 0.7334], ["Be", 0.1883, 0.4764, 0.8334], ["Zr", 0.3416, 0.1742, 0.8528], ["Be", 0.1577, 0.4163, 0.8982], ["O", 0.475, 0.5993, 0.858], ["O", 0.8631, 0.5369, 0.9121], ["Be", 0.9266, 0.7992, 0.7864], ["O", 0.9922, 0.6596, 0.8368], ["O", 0.98, 0.5112, 0.7619], ["Be", 0.4068, 0.4477, 0.8444], ["Be", 0.6853, 0.0847, 0.7499], ["O", 0.5443, 0.7751, 0.8971], ["Be", 0.8519, 0.9176, 0.6842], ["O", 0.2901, 0.1093, 0.6661], ["O", 0.2709, 0.815, 0.7914], ["O", 0.6948, 0.3527, 0.9613], ["O", 0.1078, 0.4464, 0.8654], ["O", 0.3924, 0.0248, 0.7063], ["Zr", 0.0936, 0.6378, 0.8017], ["Be", 0.9188, 0.5744, 0.6901], ["Zr", 0.6873, 0.387, 0.8332], ["O", 0.2498, 0.3604, 0.959], ["Zr", 0.2423, 0.265, 0.7888], ["O", 0.0174, 0.5337, 0.6671], ["O", 0.3872, 0.3515, 0.8747], ["Be", 0.1285, 0.5568, 0.9474], ["O", 0.2107, 0.4377, 0.7681], ["O", 0.5553, 0.2607, 0.8693], ["O", 0.7125, 0.8173, 0.6684], ["O", 0.6346, 0.0494, 0.8741], ["O", 0.259, 0.3839, 0.8251], ["O", 0.4856, 0.5227, 0.6695], ["Zr", 0.3167, 0.9855, 0.9363], ["Be", 0.5959, 0.2975, 0.9343], ["Zr", 0.3098, 0.2842, 0.9225], ["O", 0.4442, 0.4173, 0.765], ["O", 0.1342, 0.7725, 0.8844], ["O", 0.9933, 0.5079, 0.9652], ["O", 0.6068, 0.6894, 0.7326], ["O", 0.1715, 0.8369, 0.9589], ["O", 0.784, 0.6567, 0.9606], ["Be", 0.5478, 0.4228, 0.7896], ["O", 0.9577, 0.8876, 0.8152], ["Be", 0.2449, 0.9696, 0.6889], ["O", 0.8097, 0.8151, 0.7729], ["Zr", 0.9866, 0.3247, 0.7736], ["Zr", 0.971, 0.354, 0.6884], ["Be", 0.2924, 0.8787, 0.8768], ["Zr", 0.1831, 0.1711, 0.6991], ["Be", 0.3817, 0.7628, 0.8095], ["O", 0.2556, 0.6324, 0.8244], ["O", 0.9871, 0.039, 0.6702], ["O", 0.2219, 0.8383, 0.6699], ["O", 0.9067, 0.8659, 0.876], ["Be", 0.7947, 0.6144, 0.9285], ["O", 0.982, 0.6902, 0.7162], ["O", 0.5784, 0.1918, 0.8175], ["O", 0.6422, 0.4682, 0.723], ["Be", 0.6525, 0.1417, 0.6825], ["O", 0.3219, 0.5078, 0.9104], ["O", 0.6583, 0.1448, 0.7187], ["O", 0.1175, 0.2535, 0.9019], ["Be", 0.7452, 0.8329, 0.7433], ["O", 0.3384, 0.6519, 0.6683], ["O", 0.7011, 0.6709, 0.9138], ["O", 0.5036, 0.5808, 0.9601], ["O", 0.0259, 0.3075, 0.7267], ["Be", 0.187, 0.369, 0.7353], ["O", 0.8121, 0.0183, 0.9121]]}, "definitions": "The barrier for holes is the channel's valence edge less the insulator's, and that for electrons is the insulator's conduction edge less the channel's. By our own rule, the glass's valence edge passes over one filled level for every 20 anions, which in oxides usually puts it 0.2 to 0.7 eV under the highest, and with nitrogen can put it further. Its conduction edge passes over up to as many empty levels that are spread over fewer than ten atoms.", "run_times": ["r²SCAN and HSE06 on the channel's crystal (4 atoms): 11 s on 16 vCPUs (Intel Xeon).", "melt, quench and vibrations of the glass with PET-MAD, 6 runs (120 atoms): 2,564 to 3,360 s each on 4 vCPUs (AMD EPYC).", "r²SCAN relaxation of the glass in the DFT code, 6 runs (120 atoms): 174 to 343 s each on 16 vCPUs (AMD EPYC, Intel Xeon).", "levels of the glass in the DFT code, once with HSE06 and twice with dielectric-dependent PBE0, 6 runs (120 atoms): 174 to 747 s each on 16 vCPUs (AMD EPYC, Intel Xeon).", "melt and quench of the insulator on the channel with PET-MAD, 10 runs (304 atoms): 1,406 to 2,972 s each on 16 vCPUs (AMD EPYC).", "r²SCAN relaxation of the stack in the DFT code, 10 runs (394 atoms): 328 to 767 s each on 16 vCPUs (AMD EPYC, Intel Xeon)."]}